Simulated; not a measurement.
{"formula": "NaMn2AcF8", "space_group": "I-4", "property": "orbital make-up of the electronic states", "method": {"name": "r²SCAN+U (U = 1.7 eV on Mn), with Löwdin's projections of the states", "program": "our DFT code", "known_error": "In our tests on eleven compounds of Cr to Ni, VASP's U, which acts on other orbitals than our DFT code's, gave the d states 1 to 9 points more of the valence edge, in one made the lowest empty state another band's, and moved the d states' centre up by up to 0.4 eV and the anion's p down by up to 0.6 in the five where those were compared, while another choice of orbitals often changes a share by 10 to 60% of itself."}, "notes": ["Our DFT code projects the states on free atoms' orbitals, made orthogonal by Löwdin's method, and our own script averages over energy, so counts and shares are approximate.", "A shell's centre is the mean energy of the middle 80% of its filled states, over all its element's atoms, and its marks are the means around their 10% and 90% points. Its count includes its share of the bonds, so a formally empty shell has one too.", "What a shell has below the lowest energy that is counted, as in the 2s bands of N, O and F, is left out, so its count can be short.", "Energies are from the valence-band top, and states are counted down to −12 eV. A shell may have gaps between its marks, so its centre is a mean and needn't be a level. Weight in a distant band can pull a mark far out, and the centre too.", "The U lowers the filled states of the shell that it acts on and raises the empty ones, so these figures depend on its size.", "The shares of the highest filled and the lowest empty state are means over any states that are degenerate with them. Those within 0.3 eV can differ, since a flatter band nearby can outweigh that state.", "The d shell of Ac is wide enough to take in part of the neighbours' states, so its weight in the filled states can be too high.", "The f shell of Ac is empty in the free atom, so its count is mixed in from other states, and its weight in the filled states depends much on the projection.", "The values leave out spin–orbit coupling.", "The remaining notes are on the crystal's structure and ground state.", "In our tests on five chlorides and bromides, the gap in r²SCAN with a U was up to 1.5 eV too narrow. We have tested no fluoride, whose gap may be several eV too narrow.", "r²SCAN+U can choose the wrong magnetic order, or give one to a crystal that really has none."], "caution": "Some of these results are doubtful; see the notes after them.", "structure": {"cell": {"a": 5.55, "c": 11.248}, "sites": [["Na", "2a", 0, 0, 0], ["Mn", "2b", 0, 0, 0.5], ["Mn", "2c", 0, 0.5, 0.25], ["Ac", "2d", 0, 0.5, 0.75], ["F", "8g", 0.1996, 0.2383, 0.5982], ["F", "8g", 0.1925, 0.7448, 0.1514]], "relaxed_in": "r²SCAN+U (U = 1.7 eV on Mn)", "starting_structure": "a calculated one from the Alexandria database"}, "values": {"filled_shells": {"Mn 3d": {"electrons_per_atom": 5.1, "centre_eV": -1.24, "lower_mark_eV": -4.2, "upper_mark_eV": -0.1}, "Ac 6d": {"electrons_per_atom": 0.9, "centre_eV": -4.05, "lower_mark_eV": -4.7, "upper_mark_eV": -2.6}, "Ac 5f": {"electrons_per_atom": 0.4, "centre_eV": -3.52, "lower_mark_eV": -4.5, "upper_mark_eV": -2.1}, "F 2p": {"electrons_per_atom": 5.6, "centre_eV": -3.34, "lower_mark_eV": -4.5, "upper_mark_eV": -2.0}}, "shares_within_0.3_eV_of_the_valence_band_top_percent": {"Mn 3d": 71, "F 2p": 26, "the rest": 2}, "shares_within_0.3_eV_of_the_conduction_band_bottom_percent": {"F 2p": 3, "Mn 3d": 1, "the rest": 96}, "shares_of_the_highest_filled_state_percent": {"Mn 3d": 69, "F 2p": 29, "the rest": 2}, "shares_of_the_lowest_empty_state_percent": {"F 2p": 1, "the rest": 98}}, "ground_state": {"method": "r²SCAN+U", "program": "our DFT code", "energy_above_hull_meV_per_atom": 71, "magnetic_order": "ferrimagnetic"}, "notes_on_the_results": {"notes": ["The rest of the states lies in shells that aren't named, such as most elements' outer s, or in no orbital, as between the atoms. At the conduction-band bottom it is so large that the named shells are a poor description. Most metals' empty p shells aren't projected on, so their neighbours' counts and shares take in part of that weight.", "The remaining notes are on the crystal's structure and ground state.", "Its opposed Mn moments are equal, as in an antiferromagnet, and it counts as ferrimagnetic only because no symmetry relates their sites."]}, "run_times": {"this_property": ["Our DFT code, r²SCAN+U single point with density of states (12 atoms, 5×5×5 k-mesh, 11×11×11 k-mesh for the density of states, spin-polarised): 2.5 min on 16 vCPUs (Intel Xeon)."]}}